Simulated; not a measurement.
{"molecule": "ZnEt2(PMe3)", "what": "The cross section and rate for the ionisation of diethyl(trimethylphosphine)zinc by electrons, with its polarisability, in the gas", "formula": "C7H19PZn", "ligands": {"Et": "ethyl", "PMe3": "trimethylphosphine"}, "about": "Each species is calculated as one molecule in vacuum, in its lowest form found. Molecules are chosen to fill series, and some have never been made.", "series": ["The ions of Zn(PMe3)X2, in the gas", "The ions of ZnEt2L (L neutral), in the gas"], "method": {"structure": "The lowest form found of the neutral, a singlet, from starts that the learned potential OrbMol-v2 proposed. It was relaxed in ωB97X-D3(BJ), in PySCF.", "cross_section": "The binary-encounter-Bethe (BEB) model of Kim and Rudd (Phys. Rev. A 50, 3954), a formula with no fitted constant, on the binding and kinetic energies of Hartree–Fock orbitals from PySCF 2.15.1. Those are in def2-TZVP. The level with the largest share (99%) of the orbital that ωB97X-D3(BJ)'s ion lacks is moved to ωB97M-V's vertical ionisation energy, as is any that lies above that, and the others keep Hartree–Fock's energies, which are often too deep. The rates depend strongly on those levels, so they're rougher than the peak. It's the total over all the ions that a collision gives, but leaves out excitation followed by autoionisation. Orbitals of like energies are listed together. Atoms beyond Ne have that basis uncontracted, and SBKJC core potentials, after Huo and Kim (Chem. Phys. Lett. 319, 576). Ionisation from those cores is left out.", "on_G₀W₀'s_levels": "The same sum, on ωB97X-D3(BJ)'s orbitals in that basis, with their binding energies from PySCF's G₀W₀ (density-fitted, by analytic continuation), and with no level moved. Each estimates a band of the photoelectron spectrum, without spin–orbit coupling, though beyond about 20 eV a real band often breaks up into satellites. Levels that DFT puts deeper than 40 eV only keep DFT's energies, and are marked so. A level's make-up is Löwdin's, in the free atoms' orbitals.", "dipole_and_polarisability": "ωB97M-V without its VV10 term, in PySCF, with all electrons in x2c-TZVPPall and diffuse functions. The polarisability is the electronic part alone, from the dipole in small static fields."}, "checks_against_measurements": ["On 13 measured peak cross sections of main-group molecules (etchants, CO2 and halides of Si, Ga, Ge and Sn), BEB on Hartree–Fock's levels is off by a mean of 1.54 Å² (20.6%), and it misses the limits that were set beforehand (20% in values, 50% in their differences, and 85% of those with the right sign). Its mean signed error is -9.8%, and its largest is 3.71 Å². Its differences between related molecules are 38% off, and 10 of the 11 that are clearly not zero have the right sign. On those 13, BEB on G₀W₀'s levels is off by 22.7%, and misses the limits too. On 7 more (alcohols, oxides of nitrogen and C2H2), which are too few to judge, the two are off by 12.5% and 20.6%, or 16.1% and 19.5% with a rough value for SiMe4.", "The rates, and the cross sections away from the peak, aren't checked.", "On 240 measured photoelectron bands up to 20 eV, of 50 small closed-shell molecules with no metal (matched in order), G₀W₀ is off by a mean of 0.24 eV (1.6%) and at most 1.0 eV, which passes the limit of 3% that was set beforehand. On 58 measured first bands of closed shells, many with heavy atoms, G₀W₀ is off by a mean of 0.15 eV (1.3%) and at most 0.5 eV, which passes the limit of 3% that was set beforehand. Radicals' aren't checked.", "On 16 measured polarisabilities (of hydrides, halides, three metallocenes and OsO4), ωB97M-V is off by a mean of 0.31 Å³ (3.6%), which passes the limit of 6% that was set beforehand, as do its trends. It had no case like this one, so this counts as unchecked."], "vertical_ionisation_energy_eV": {"ωB97M-V": 7.76, "PBE0-D3(BJ)": 7.43, "r²SCAN-D4": 7.28, "B2GP-PLYP-D3(BJ)": 7.62}, "Hartree–Fock_orbitals_[binding_eV,kinetic_eV,electrons]": [[8.4, 33.9, 2, "moved to the ionisation energy"], [8.8, 36.0, 2], [11.4, 24.4, 2], [12.2, 28.6, 4], [12.8, 33.0, 4], [13.2, 29.2, 4], [14.7, 26.2, 2], [14.9, 28.4, 4], [15.2, 26.3, 4], [15.6, 26.1, 4], [16.4, 24.1, 4], [16.9, 23.1, 2], [19.5, 239.1, 2], [19.7, 268.7, 2], [19.8, 200.8, 2], [20.0, 297.9, 4], [20.4, 142.3, 2], [21.5, 50.1, 2], [21.8, 62.7, 2], [26.2, 33.8, 6], [26.5, 35.3, 2], [28.5, 24.8, 2], [104.5, 151.2, 6], [156.8, 79.2, 2], [305.0, 435.9, 14]], "BEB_cross_section_Å²": {"8 eV": 0.0535, "10 eV": 0.732, "12 eV": 1.57, "15 eV": 3.94, "20 eV": 9.71, "30 eV": 18.2, "50 eV": 25.1, "70 eV": 26.5, "100 eV": 25.7, "200 eV": 20.5, "500 eV": 12.2, "1000 eV": 7.52}, "its_peak": {"eV": 74, "Å²": 26.5}, "BEB_rate_coefficient_for_Maxwellian_electrons_m³_per_s": {"kT = 2 eV": {"value": 9.6e-16, "with_the_methods'_highest_and_lowest_ionisation_energies": [9.6e-16, 1.2e-15]}, "kT = 3 eV": {"value": 6.3e-15, "with_the_methods'_highest_and_lowest_ionisation_energies": [6.3e-15, 7e-15]}, "kT = 5 eV": {"value": 3.7e-14, "with_the_methods'_highest_and_lowest_ionisation_energies": [3.7e-14, 3.9e-14]}, "kT = 10 eV": {"value": 1.9e-13, "with_the_methods'_highest_and_lowest_ionisation_energies": [1.9e-13, 1.9e-13]}}, "on_G₀W₀'s_levels": {"G₀W₀_levels_[binding_eV,kinetic_eV,electrons,make-up]": [[7.9, 36.5, 2, "78% C 2p"], [8.3, 44.0, 2, "36% C 2p, 31% P 3p"], [10.8, 28.1, 2, "34% C 2p, 23% P 3p"], [11.5, 32.3, 4, "50% C 2p, 46% H 1s"], [11.9, 37.5, 4, "74% C 2p"], [12.3, 30.6, 4, "60% C 2p"], [13.7, 34.3, 2, "63% C 2p, 30% H 1s"], [13.7, 50.4, 2, "57% C 2p, 28% H 1s"], [14.1, 38.5, 4, "59% C 2p, 34% H 1s"], [14.2, 33.4, 2, "60% C 2p, 34% H 1s"], [14.6, 29.6, 2, "59% C 2p, 35% H 1s"], [14.6, 39.5, 2, "57% C 2p, 34% H 1s"], [15.2, 144.4, 2, "43% Zn 3d, 35% C 2p"], [15.2, 173.4, 4, "54% Zn 3d, 28% C 2p"], [15.2, 245.7, 4, "80% Zn 3d"], [15.3, 192.3, 2, "60% Zn 3d, 23% C 2p"], [15.3, 218.3, 2, "71% Zn 3d"], [15.8, 48.9, 2, "50% C 2p, 26% H 1s"], [18.2, 24.8, 2, "39% C 2p, 28% P 3s"], [19.1, 37.8, 4, "38% C 2s, 36% H 1s"], [23.0, 34.8, 8, "56% C 2s, 34% H 1s"], [24.7, 24.5, 2, "42% C 2s, 24% H 1s"], [89.0, 150.6, 6, "100% Zn 3p", "DFT's"], [136.2, 78.8, 2, "99% Zn 3s", "DFT's"], [279.1, 435.5, 14, "99% C 1s", "DFT's"]], "BEB_cross_section_Å²": {"8 eV": 0.0214, "10 eV": 0.746, "12 eV": 1.71, "15 eV": 4.76, "20 eV": 11.0, "30 eV": 19.8, "50 eV": 27.0, "70 eV": 28.5, "100 eV": 27.9, "200 eV": 22.5, "500 eV": 13.6, "1000 eV": 8.38}, "its_peak": {"eV": 74, "Å²": 28.6}, "BEB_rate_coefficient_for_Maxwellian_electrons_m³_per_s": {"kT = 2 eV": 1.1e-15, "kT = 3 eV": 7.1e-15, "kT = 5 eV": 4.2e-14, "kT = 10 eV": 2e-13}, "agreement": "Its first level, at 7.89 eV, is 2% above ωB97M-V's vertical ionisation energy. Its peak is 8% above that on Hartree–Fock's levels, and its rate at kT = 3 eV is 13% above theirs."}, "in_ωB97M-V": {"dipole_moment_D": 4.17, "mean_polarisability_Å³": 21.4}, "atoms_in_ωB97X-D3(BJ)_Å": "Zn 0.000 0.000 0.000; C -1.376 -1.659 2.029; C -0.633 -0.323 1.862; H -1.693 -1.857 3.070; H -2.288 -1.698 1.407; H -0.759 -2.524 1.722; H -1.293 0.499 2.190; H 0.230 -0.297 2.555; C 0.900 0.392 -2.831; C -0.115 0.870 -1.783; H 0.774 0.878 -3.816; H 0.825 -0.697 -3.005; H 1.937 0.590 -2.510; H -1.141 0.723 -2.170; H -0.021 1.964 -1.653; C 3.381 -1.705 -1.071; P 1.817 -1.850 -0.140; C 2.403 -2.353 1.512; C 1.125 -3.403 -0.805; H 3.159 -1.550 -2.136; H 3.945 -0.831 -0.712; H 4.004 -2.606 -0.955; H 1.538 -2.571 2.154; H 3.057 -3.238 1.464; H 2.958 -1.519 1.968; H 1.851 -4.229 -0.753; H 0.226 -3.677 -0.233; H 0.829 -3.248 -1.853", "run_times": ["ωB97X-D3(BJ) relaxations of a neutral species, with its vibrations, and its single points in four functionals and with spin–orbit coupling, and its ions at that structure, its Hartree–Fock orbitals and its dipole in small fields, in PySCF (28 atoms): 1,417 s on 16 vCPUs (Intel Xeon).", "ωB97X-D3(BJ) single points of a neutral and its cation, with the neutral's Hartree–Fock orbitals and G0W0 levels, in PySCF (28 atoms): 362 s on 16 vCPUs (Intel Xeon)."]}